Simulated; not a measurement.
{"material": "amorphous Si₆₁Al₁₅Mg₁₃Zr₁₁ oxynitride with 45% N", "nominal_atomic_percent": {"Al": 6.08, "Mg": 5.27, "N": 26.75, "O": 32.69, "Si": 24.74, "Zr": 4.46}, "how_its_cells_were_made": "The learned potential PET-MAD-S 1.6 cooled 6 melts of about 99 atoms (starting temperature 3600 to 4100 K) at 80 to 91 K/ps, with its pressure corrected to DFT's, to 45% of their starting temperature, and then to 300 K in a few ps. VASP, in r²SCAN+rVV10 without spin, then relaxed each glass's atoms and volume at 0 K. Springs kept the hot anions from pairing. So fast a quench leaves more disorder than a real glass has, and the composition may really crystallise or unmix.", "cell": "Number 3 of 6. One cell's values scatter about the glass's.", "atoms_in_the_cell": {"Al": 6, "Mg": 5, "N": 26, "O": 31, "Si": 24, "Zr": 4}, "structure": {"method": "A learned potential's quench, last relaxed in r²SCAN+rVV10 by our DFT code.", "cubic_cell_side_angstrom": 10.419, "positions_angstrom": {"Al": [[9.39, 5.0, 8.88], [7.11, 7.53, 1.15], [4.95, 2.62, 0.08], [2.72, 9.79, 8.85], [2.4, 4.1, 4.62], [7.25, 1.42, 4.86]], "Mg": [[9.7, 2.27, 1.14], [1.46, 4.52, 1.33], [4.24, 9.83, 1.44], [9.73, 3.2, 4.26], [2.24, 7.03, 9.89]], "N": [[1.31, 0.19, 10.02], [2.18, 0.31, 2.3], [3.1, 2.5, 3.84], [3.65, 8.69, 9.97], [9.47, 9.14, 9.02], [7.43, 0.23, 7.85], [9.41, 9.52, 6.27], [3.25, 0.69, 7.67], [1.31, 2.62, 0.3], [9.07, 1.55, 5.33], [1.45, 9.35, 7.54], [0.54, 4.6, 7.83], [7.54, 8.72, 2.55], [0.75, 1.75, 7.6], [8.4, 3.33, 2.4], [1.35, 0.45, 5.09], [6.79, 10.07, 5.08], [9.83, 9.89, 3.54], [6.57, 8.77, 10.09], [7.42, 5.89, 2.15], [4.9, 8.85, 3.14], [1.98, 5.77, 5.68], [0.69, 8.28, 0.94], [7.34, 8.19, 7.42], [6.33, 5.39, 6.71], [2.4, 7.62, 3.59]], "O": [[0.04, 7.13, 7.24], [3.79, 1.27, 0.5], [4.47, 6.09, 2.9], [8.47, 3.85, 7.68], [4.8, 4.14, 0.96], [8.01, 6.11, 8.76], [6.34, 2.01, 0.96], [8.71, 7.45, 0.5], [8.87, 4.23, 0.01], [2.63, 6.43, 8.03], [8.49, 4.76, 5.09], [5.99, 2.47, 3.73], [1.0, 3.31, 5.44], [4.37, 7.25, 5.32], [0.52, 2.25, 3.0], [5.28, 6.92, 8.41], [0.37, 6.12, 9.85], [4.95, 2.64, 8.74], [7.66, 0.95, 2.92], [7.07, 2.71, 6.12], [1.63, 5.0, 3.3], [2.86, 5.8, 0.8], [4.22, 4.35, 5.04], [4.75, 1.98, 6.0], [10.34, 7.05, 4.04], [10.04, 5.58, 1.78], [2.93, 3.38, 7.24], [5.35, 6.81, 0.59], [6.89, 7.5, 4.7], [9.47, 1.81, 9.49], [9.32, 0.02, 1.03]], "Si": [[10.3, 8.74, 7.52], [1.24, 6.02, 7.22], [5.13, 7.93, 9.73], [1.25, 3.32, 7.04], [10.33, 9.55, 0.01], [7.66, 9.21, 8.84], [7.62, 9.55, 6.46], [6.87, 6.61, 7.78], [1.79, 0.42, 6.8], [4.07, 2.15, 7.49], [4.56, 2.79, 4.61], [2.18, 1.2, 0.82], [1.41, 6.39, 4.19], [10.0, 0.16, 5.06], [0.66, 1.73, 9.35], [8.5, 4.78, 1.49], [10.13, 6.86, 0.69], [6.43, 8.88, 3.89], [4.38, 5.64, 1.34], [8.57, 10.03, 2.48], [7.03, 2.37, 2.33], [1.81, 1.44, 3.63], [7.52, 4.26, 6.37], [4.09, 7.48, 3.71]], "Zr": [[1.14, 9.0, 2.87], [8.3, 6.49, 3.88], [8.69, 1.78, 7.48], [4.17, 5.86, 6.6]]}}, "density": {"method": "The volume that VASP's r²SCAN+rVV10 gave after the learned potential's quench.", "known_error": "It was 4% from the measured density (root mean square) in 45 oxide glasses and dense films.", "g_per_cm3": 3.2}, "thermal_conductivity": {"method": "Calculated by the harmonic theory of Allen and Feldman, in r²SCAN+rVV10 without spin, by our plane-wave PAW DFT code. That relaxed the cell's atoms again at its volume, to 0.003 eV/Å, and found its force constants by perturbation theory, at 500 eV and Γ. They were interpolated to 4×4×4 wavevectors, with the long-ranged forces of the Born charges. A mode's diffusivity sums its couplings to the others by the heat flux, and we gave that sum's delta function a Gaussian's standard deviation of 1.6 meV, which is four spacings of the lower half of the modes. The modes have Bose–Einstein statistics, and the structure is frozen at every temperature. Anharmonicity, the long free paths of sound waves, any electrons' heat and a film's interfaces are left out.", "known_error": "It usually reads low, and it failed its check on films. For about 55 bulk oxide glasses at room temperature, it gave a median 0.8 of the measured value, and 0.65 to 1.1 for eight in ten. About a quarter of those were measured as diffusivities, which we multiplied by our own heat capacities. For 19 oxide and nitride films the median was 0.8 too, but that range was 0.5 to 1.6, and it predicted the changes between one laboratory's films no better than assuming none. In–Zn and In–Ga–Zn oxides read 0.45 to 0.75, and no oxide of Hf or Zr could be checked. Other temperatures are nearly unchecked, and the cold values can be much lower still, as Si₃N₄'s was at 100 K.", "at_300_k_w_per_m_k": 1.05, "along_x_y_and_z_at_300_k_w_per_m_k": [1.01, 1.04, 1.1], "by_temperature_w_per_m_k": {"100 K": 0.432, "150 K": 0.659, "200 K": 0.83, "250 K": 0.956, "300 K": 1.05, "400 K": 1.18, "500 K": 1.26, "600 K": 1.3}}, "dielectric_response": {"method": "Perturbation theory in r²SCAN+rVV10 by our DFT code, on a shifted 2×2×2 mesh, with the ions' part from the harmonic modes at Γ. One soft mode can dominate that part in a cell.", "known_error": "These weren't themselves checked against measurements. In 356 oxide cells both constants were a median 2% above those of a method in VASP, whose static constant erred by about 25% against measured oxides. That one was 1.6 to 1.8 times too high for five of nine films with much La or Zr, and only 0.4 to 0.6 of the four highest measured constants, those of Nb₂O₅, SrTa₂O₆, LaLuO₃ and a bismuth borate.", "electronic_dielectric_constant": 3.47, "static_dielectric_constant": 9.12, "mean_born_charges_e": {"Al": 2.87, "Mg": 2.17, "N": -2.31, "O": -1.98, "Si": 3.17, "Zr": 4.3}}, "run_times": ["r²SCAN+rVV10 relaxation, perturbation theory with a field and Allen–Feldman sums in our DFT code (96 atoms): 312 s on 16 vCPUs (AMD EPYC)."]}